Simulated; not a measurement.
{"formula": "MgMnAu6", "space_group": "C2/m", "property": "plasma frequency and Fermi velocity", "method": {"name": "r²SCAN", "program": "The DFT code and BoltzTraP2 26.3.1", "known_error": "In our tests on 28 metals, its plasma frequencies missed the measured ones by 13% in the median and were mostly too high, most of all in the magnets Fe and FeSn, at 1.7 and 2.6 times the measured."}, "notes": ["BoltzTraP2 interpolated the bands from 4616 irreducible k-points. The sums over the Fermi surface are at 300 K, without spin–orbit coupling. The plasma frequency is Drude's, unscreened. All electrons are taken to have one mean free path λ, which isn't calculated. Correlations that make electrons heavier are left out.", "These are the figures of the magnetic order that is given, and can change much with that order.", "The remaining notes are on the crystal's structure and ground state.", "r²SCAN can give a metal moments that are too large, or that the real one lacks, and can choose the wrong order."], "values": {"plasma_frequency_eV": 5.83, "rms_fermi_velocity_1e5_m_per_s": 8.51, "resistivity_times_mean_free_path_1e-16_ohm_m2": 13.1, "lowest_plasma_frequency_eV": 5.27, "highest_plasma_frequency_eV": 6.44, "resistivity_times_mean_free_path_along_best_axis_1e-16_ohm_m2": 10.8, "resistivity_times_mean_free_path_along_worst_axis_1e-16_ohm_m2": 16.0}, "structure": {"cell": {"a": 9.204, "b": 4.069, "c": 8.168, "beta": 116.36}, "sites": [["Mg", "2a", 0, 0, 0], ["Mn", "2c", 0, 0, 0.5], ["Au", "4i", 0.2501, 0, 0.8734], ["Au", "4i", 0.2509, 0, 0.377], ["Au", "4i", 0.4985, 0, 0.2503]], "relaxed_in": "r²SCAN", "starting_structure": "a calculated one from the Alexandria database"}, "ground_state": {"method": "r²SCAN", "program": "dft", "energy_above_hull_meV_per_atom": 12, "magnetic_order": "antiferromagnetic"}, "notes_on_the_results": {"notes": ["The plasma frequency is 6.44 eV at 6° from a, 5.71 along b and 5.27 at 6° from the normal to the ab plane, with a root mean square of 5.83. On their own k-mesh, these sums have 0.31 states per eV and atom at the Fermi level.", "The resistivity times λ is 10.8 × 10⁻¹⁶ Ω m² at 9° from a, 13.3 along b and 16.0 at 9° from the normal to the ab plane, with a harmonic mean of 13.1."]}, "run_times": {"this_property": ["r²SCAN single point with band energies, 33 runs (16 atoms, 384 k-points, spin-polarised): from 41 s (bands at 160 k-points) to 1.8 min (bands at 308 k-points) on 16 vCPUs (AMD EPYC), summing to 43 min.", "BoltzTraP2, band interpolation and Boltzmann transport, 4 runs (16 atoms, 18 bands): from 13 s (85 irreducible k-points) to 29 s (1,602 irreducible k-points) on 4 vCPUs (AMD EPYC), summing to 88 s.", "BoltzTraP2, band interpolation and Boltzmann transport (16 atoms, 18 bands, 4,616 irreducible k-points): 70 s on 32 vCPUs (Intel Xeon).", "Together these used 12 vCPU-hours."]}}